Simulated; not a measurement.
{"formula": "Ca6Sb2PS", "space_group": "P2_1/c", "property": "band gap", "method": {"name": "HSE06, without phonons or spin–orbit coupling", "program": "dft", "known_error": "In our tests HSE06 left no gap in two magnets that are measured to have one of about 1 eV or more."}, "notes": ["The calculation keeps the crystal's symmetry, so it could miss a gap that needs orbitals or charges to order, or atoms to pair."], "caution": "The crystal's structure or ground state is in some doubt; see the notes after the results.", "values": {"band_gap_eV": 0.0}, "structure": {"cell": {"a": 7.128, "b": 8, "c": 12.55, "beta": 124.53}, "sites": [["Ca", "4e", 0.1271, 0.0448, 0.2492], ["Ca", "4e", 0.2375, 0.6943, 0.058], ["Ca", "4e", 0.3786, 0.1875, 0.0596], ["Sb", "4e", 0.285, 0.091, 0.7476], ["P", "2a", 0, 0, 0], ["S", "2d", 0.5, 0, 0.5]], "relaxed_in": "r²SCAN+rVV10", "starting_structure": "a calculated one from the Alexandria database"}, "ground_state": {"method": "r²SCAN+rVV10", "program": "dft", "energy_above_hull_meV_per_atom": 110, "band_gap_eV": 0.0, "band_gap_with_spin_orbit_eV": 0.0, "magnetic_order": "ferromagnetic", "kind_of_order_is_decided_in_this_method": false}, "notes_on_the_results": {"notes": ["The valence and conduction bands overlap, by at least 0.28 eV.", "It isn't counted as a half-metal in HSE06: the minority spin has a gap of 1.98 eV, but the Fermi level lies at or beyond its upper edge.", "The remaining notes are on the crystal's structure and ground state.", "DFT often gives a metal weak moments that the real one lacks, so this one's may not be real."]}, "run_times": {"this_property": ["HSE06 single point with band energies (20 atoms, 36 k-points, bands at 11 k-points, spin-polarised): 2.5 min on 32 vCPUs (Intel Xeon)."]}}